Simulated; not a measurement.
{"formula": "GeTe", "space_group": "R3m", "property": "point defect", "of": {"defect": "interstitial Mg"}, "method": {"name": "HSE06 supercell at one k-point, with the atoms relaxed from where r²SCAN+rVV10 left them after a search in PBEsol, and corrected for its size, with r²SCAN+rVV10's changes of energy in a larger supercell of 100 atoms", "program": "VASP 6.6.1, with our DFT code for the band gap and the permittivities, and pydefect 0.10.1 for the correction", "known_error": "This sort of defect wasn't checked systematically, but donors' levels deeper than 0.1 eV were 0.3 eV from measured ones on average, and anion vacancies' 0.5 eV; those tests had no larger supercell and no relaxation in the hybrid. This method failed a later check on impurities in Ge, which was that check's only host with a gap under 1 eV. It missed 9 of 19 measured levels, and we allowed at most a fifth. With each missed one put at a band edge, it was off by 31% of the gap on average, and a guess of mid-gap by 24%. That leaves out 11 more, which it hadn't settled or hadn't been run for."}, "notes": ["Charges from +2 to 0 were calculated, in a supercell of 50 atoms whose images lie 10.8 Å apart. There, at one mean-value k-point, away from Γ, VASP relaxed seven defect structures with PBEsol, and then, with r²SCAN+rVV10, the best at each charge that the defect held. A relaxation stops, often at its first step in the second functional, once it is predicted to gain under 4 meV more in the first or 8 meV in the second, and that gain is counted. One that runs out of steps may have up to 50 meV left. The size correction (after Kumagai and Oba) uses a static permittivity of 39 to 104 by axis.", "Only its likeliest places were calculated, so a lower one may have been missed. Only the nearest neighbours are listed, so longer bonds may be left out.", "A shallow level's depth isn't the hybrid's own, since the model takes its mass and permittivity from the study in r²SCAN.", "The remaining notes are on the crystal's structure and ground state.", "A real form can lie above another if it is made at high pressure or temperature. DFT can also misrank two forms, as r²SCAN puts rutile above anatase, and hcp Co above bcc.", "Without spin–orbit coupling, a narrow gap in r²SCAN+rVV10 of a compound of Sb, Te, Hg or Tl can be too wide as well as too narrow."], "caution": "Some of these results are doubtful; see the notes after them.", "values": {"host_band_gap_eV": 0.73, "stable_charges": [2, 1, 0], "further_charges_may_be_stable": true, "transition_levels": [{"charges": "+2/+1", "above_valence_band_eV": 0.73, "below_conduction_band_eV": 0.0, "kind": "shallow donor"}, {"charges": "+1/0", "above_valence_band_eV": 0.73, "below_conduction_band_eV": 0.0, "kind": "shallow donor"}]}, "structure": {"cell": {"a": 4.172, "c": 10.81}, "sites": [["Ge", "3a", 0, 0, 0], ["Te", "3a", 0, 0, 0.4677]], "relaxed_in": "r²SCAN+rVV10", "starting_structure": "a calculated one from the Materials Project"}, "ground_state": {"method": "r²SCAN+rVV10", "program": "our DFT code", "energy_above_hull_meV_per_atom": 24, "magnetic_order": "none"}, "notes_on_the_results": {"notes": ["VASP then relaxed the perfect cell and three of the defect's structures in HSE06, on the same lattice but without dispersion forces. The perfect cell's atoms moved by up to 0.01 Å, which gained 0.02 eV, and the defect's structures were given the same moves beforehand. The valence-band top is the perfect cell's highest level, moved by r²SCAN's step from its k-point to the true top, and the gap of 0.7 eV is HSE06's by our DFT code. These values leave out spin–orbit coupling, which narrows the ground state's gap by 0.08 eV.", "With r²SCAN+rVV10, VASP also relaxed the states that are stable or nearly so in a larger supercell, of 100 atoms whose images lie 14.0 Å apart, and corrected them likewise. That changed their energies by −0.02 eV at +2, +0.15 eV at +1 and +0.08 eV at 0. HSE06 wasn't run in that cell, and its energies at those charges are given the same changes.", "As the Fermi level rises through the gap, the defect's charge goes from +2 to +1, then 0. (+2/+1) is shallow: no deeper state of its electron was found, and a hydrogen-like model with a calculated band mass of 0.19 free-electron masses binds it by under 0.01 eV. (+1/0) is shallow: no deeper state of its electron was found, and a hydrogen-like model with a calculated band mass of 0.19 free-electron masses binds it by under 0.01 eV. No negative state was found to be stable in the gap.", "Counting from the valence-band top, the study from r²SCAN+rVV10's energies, in the same gap, has (+2/+1) shallow, under 0.01 eV from the conduction-band bottom by a hydrogen-like model; (+1/0) shallow, under 0.01 eV from the conduction-band bottom by a hydrogen-like model.", "At a charge of +2, it has 4 Te at 2.76 to 2.81 Å and 4 Ge at 2.88 to 3.00 Å.", "At a charge of 0 it can rearrange, but the best such structure that was found misses being stable by 0.31 eV where it comes nearest: it has 4 Te at 2.77 to 2.82 Å and 4 Ge at 2.86 to 3.14 Å.", "The defect's own relaxation in HSE06 gained 0.01 eV at +2, 0.01 eV at +1 and 0.04 eV at 0.", "No run was made at a negative charge, since the search stops where PBEsol shows no level of the defect's own for more electrons, so such a state isn't ruled out.", "The functionals r²SCAN+rVV10, HSE06 and DD-RSH-CAM agree that this defect can turn positive (a donor level), and that it is stable at a charge of +2, +1 and 0. A level counts here however deep it is, and needn't dope the crystal. Further charges may be stable in each. Of the levels that can be compared, (+2/+1) differs most: r²SCAN+rVV10, HSE06 and DD-RSH-CAM make it shallow by the same hydrogen-like model, and differ by 1% of the gap. These results aren't independent: each hybrid starts from r²SCAN+rVV10's structures and spins and tries no other charge, and r²SCAN+rVV10 takes HSE06's band edges.", "Across a series of dopants between the atoms in this crystal, r²SCAN+rVV10 and HSE06 agree on the trend of the levels that both give as values. Among 9 dopants, 19 pairs of those levels have the same charges and lie at least 5% of the gap apart in some functional, and both put 19 of these pairs in the same order. That leaves out any level that one of them doesn't settle, on which they may agree less. On whether a dopant can turn positive, negative, both or neither anywhere in the gap, they agree for 14 of the 17 whose stable charges both give. DD-RSH-CAM has too few of those levels to be compared.", "The remaining notes are on the crystal's structure and ground state.", "The crystal lies 24 meV per atom above another structure of this formula, one from Alexandria in space group R-3m, whose strongest bonds, judged by their lengths, form layers."]}, "run_times": {"this_property": ["Our DFT code, r²SCAN single point, 2 runs (2 atoms): 4 s (9×9×9 k-mesh) and 7 s (196 k-points) on 4 vCPUs (Intel Xeon).", "Our DFT code, r²SCAN single point with band energies, 4 runs (2 atoms): from 4 s (432 k-points, bands at 45 k-points) to 12 s (432 k-points, bands at 249 k-points) on 4 vCPUs, summing to 24 s.", "Our DFT code, HSE06 single point with band energies (2 atoms, 7×7×7 k-mesh, bands at 8 k-points): 24 s on 16 vCPUs (AMD EPYC).", "Our DFT code, r²SCAN DFPT Γ-point phonons, permittivity and Born charges with their ground state (2 atoms, 9×9×9 k-mesh, 18×18×18 k-mesh for the density and further k-points of its own for the field's response): 2.0 min on 4 vCPUs (AMD EPYC).", "pydefect, finite-size charge corrections, 11 runs: 2 to 3 s each on 4 vCPUs (AMD EPYC), summing to 29 s.", "Its runs, timed or not, include those on the perfect crystal, and the semilocal search for the defect's structures."]}}